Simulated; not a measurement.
{"formula": "PdZr3S6", "space_group": "R-3", "property": "optical response and colour of a metal", "method": {"name": "r²SCAN", "program": "dft", "known_error": "In our tests on 21 metals, its reflectance near 633 nm missed the measured one by 4 percentage points in the median, but by 19 to 28 in copper, TiN and AuAl₂, and in an earlier test by 38 in VN."}, "notes": ["The spectrum is that of independent particles, without local fields or spin–orbit coupling. The free electrons' damping isn't calculated, but taken as 0.1 eV. The transitions between bands are smeared by 0.1 eV, and their lifetimes, which would smooth peaks and dips, are left out.", "A reflectance is a flat surface's at normal incidence, and the colour is that of its mirror reflection in daylight. They and ε are means over polarisations. The film is free-standing and has that mean ε, and the sunlight is AM1.5G. The sphere is far smaller than the wavelength, and a value for a range is a mean over photon energy. The dip is the lowest clear local minimum from 390 to 750 nm, and its place is only rough."], "caution": "Some of these results are doubtful; see the notes after them.", "values": {"unscreened_plasma_energy_of_free_electrons_eV": null, "polarisation_of_plasmon_and_onset": "none, as they are those of the mean ε", "lowest_plasmon_eV": null, "interband_onset_eV": null, "reflectance_percent": {"450 nm": 30, "550 nm": 29, "633 nm": 28, "650 nm": 30}, "permittivity_at_633_nm": {"ε1": 3.9, "ε2": 6.4}, "dip_in_reflectance": {"wavelength_nm": 600, "reflectance_percent": 26}, "interband_ε2": {"0.5 eV": 16, "0.75 eV": 14, "1 eV": 13, "1.25 eV": 15, "1.5 eV": 12, "2 eV": 5.9, "3 eV": 7.5, "5 eV": 5.5}, "colour_CIELAB": {"L*": 60, "a*": -3, "b*": -3, "C*": 4}, "sunlight_absorbed_by_an_opaque_piece_percent": 64, "daylight_through_a_10_nm_film_percent": 53, "width_of_hyperbolic_range_eV": 0.0, "absorption_of_a_small_sphere_in_water_um2_per_um3": {"400 to 700 nm": 13, "700 to 1350 nm": 7.6}, "mean_interband_ε2_from_800_to_2500_nm": 14}, "structure": {"cell": {"a": 6.342, "c": 18.006}, "sites": [["Pd", "3a", 0, 0, 0], ["Zr", "3b", 0, 0, 0.5], ["Zr", "6c", 0, 0, 0.1724], ["S", "18f", 0.0022, 0.3387, 0.7515]], "relaxed_in": "r²SCAN", "starting_structure": "a calculated one from the Alexandria database"}, "ground_state": {"method": "r²SCAN", "program": "dft", "energy_above_hull_meV_per_atom": 28, "magnetic_order": "none"}, "notes_on_the_results": {"notes": ["In this method it is a semimetal, whose few free carriers depend on how the Fermi level is smeared. Their plasma energy comes out about 1.0 eV (0.8 across c and 1.2 along c), which is too rough to count as a value, and the plasmon gets none either.", "Up to 8 eV, the mean ε₂ of the transitions between bands has local peaks of 8.9 at 3.2 eV and 8.6 at 6.4 eV. It is already over 1 at 0.3 eV, the lowest energy that is looked at, so no onset is given.", "At 633 nm, depending on the polarisation, it reflects 29% across c and 25% along c, a contrast of 4 points.", "Between 0.5 and 5 eV, a small sphere of it in water absorbs with its most prominent peak at 1.92 eV, where its cross-section for each volume is 14 μm² per μm³ and ε is 3.2 + 5.8i for the polarisation that absorbs most. By 5 eV that cross-section has risen further, to 31. The sphere's plasmon needs ε₁ near −3.5 and a small ε₂.", "From 6.79 eV to 7.33 eV, ε₁ is negative for one polarisation and positive for another. But to count as hyperbolic it has to be larger in size than ε₂ in both, and no such range is 0.05 eV wide. Within that stretch it comes nearest at 7.10 eV, where ε is −0.33 + 6.9i across c and 0.33 + 7.3i along c.", "The remaining notes are on the crystal's structure and ground state.", "The ground state's bands, in r²SCAN, touch or overlap only slightly, and that functional can close a real gap."]}, "run_times": {"this_property": ["r²SCAN single point with independent-particle optics (10 atoms, 196 k-points, 125 bands, k·p interpolation between the k-points): 72 s on 4 vCPUs (AMD EPYC)."]}}